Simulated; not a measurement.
{"title": "On α-cristobalite SiO₂(101) with 4.9 F per nm², SiHCl(CH₃)₂ hands one H to one Si atom, and leaves with one of the surface's halogen atoms", "sort": "barrier of a ligand exchange", "process": "A model of a step in thermal atomic layer etching. Materials and reagents are varied systematically, so this pair needn't be a known or workable etch.", "equation": "F* + SiHCl(CH₃)₂ → H* + SiFCl(CH₃)₂", "notation": "A star marks what is bound to the surface. Each gas is the one written molecule, though some would condense or form dimers, as those of Al and Ga do strongly.", "surface": "α-cristobalite SiO₂(101) with 4.9 F per nm². The reacting atom is one of the top Si atoms, chosen for its bonds to F. It starts with 3 O and 1 F as neighbours, of which 1 F is terminal. Only paths that hand the ligand to that atom were searched.", "series": [{"series": "On fluorides and fluorinated surfaces, SiHCl(CH₃)₂ hands one H to a metal atom, and leaves with one of the surface's halogen atoms", "what_changes": "the surface", "here": "α-cristobalite SiO₂(101) with 4.9 F per nm²"}, {"series": "On α-cristobalite SiO₂(101) with 4.9 F per nm², a reagent hands one H to one Si atom, and leaves with one of the surface's halogen atoms", "what_changes": "the reagent", "here": "SiHCl(CH₃)₂"}], "method": {"slab": "The slab was cut from the bulk crystal, with two sheets of tetrahedra. Its lowest layers are held at the bulk's places, and their cut bonds are capped with H. Its top was annealed with the learned potential PET-MAD-S 1.6, and r²SCAN+rVV10 then chose among several forms. For this record DFT relaxed all but the 40 held atoms of the slab's 104 (Si₃₂H₈O₅₆F₈), in a periodic cell of 12.86 by 12.86 Å at 99° (1.63 nm²) that is 25 Å high.", "dft": "Plane-wave PAW DFT, with a cutoff of 570 eV (around which the plane waves fade out), the Γ point alone, Gaussian smearing of 0.02 eV and a dipole correction. Each gas is one molecule in a box, at the same cutoff. Structures were converged on r²SCAN+rVV10's own forces, to 0.03 eV/Å unless a doubt says otherwise, by our optimiser, in which a learned potential only chooses the next point. Each energy is then a single point with a search for lower electronic states, magnetic ones included. The values in HSE06-D3(BJ), rev-vdW-DF2, RPBE and ωB97M-V are such single points on r²SCAN+rVV10's structures, and not those methods' own minima or saddles. RPBE has no dispersion term, so can put a state that dispersion binds, as it does a large adsorbed molecule, far too high.", "search": "Paths were searched with the potential PET-MAD (PET-MAD-S 1.6, learned from r²SCAN without spin), with D3(BJ) added. From 1 choice of reacting atoms it relaxed 224 poses with the bonds half made, tried to climb from 34 of them to saddles, and drove the bonds from 20 other starts, and found 22 paths, repeats included. 4 of the lowest paths were then tried in DFT. The record gives one that runs downhill from the gas if there is one, and otherwise the lowest, preferring those without side reactions. Each saddle has a negative curvature in DFT, and was followed down on both sides. A lower path, or another reaction altogether, may exist. Any barrier between the gas and the path's start wasn't searched for in DFT. Where a path's products lie above its saddle, it was ranked mostly by their energy in the potential.", "clusters": "A value “on a cluster” is the slab's in ωB97M-V, plus the named method's less ωB97M-V's on C2H10ClFO3Si2, which is cut from each structure around the reacting atoms, with H on its 3 cut bonds. A gas is its own cluster. Those runs are the DFT code's, all-electron and scalar-relativistic, with the functionals in x2c-TZVPPall with added diffuse functions, and with no counterpoise correction. CCSD(T) is on restricted Hartree–Fock orbitals, with a frozen core and frozen natural orbitals, in x2c-TZVPPall, and MP2 adds the step to x2c-QZVPPall with diffuse functions, without extrapolating. Whatever the cluster leaves out, such as most of a molecule's binding by dispersion, stays the hybrid's. As a test of the cut, the change from r²SCAN+rVV10 to ωB97M-V in the barrier differs by 0.02 eV between cluster and slab, or 1% of that value.", "zero_point_terms": "They are harmonic, from the vibrations of 16 atoms at and around the reacting bonds, with all the others held.", "warnings": "The optimiser's points go through the program's interface for dynamics, which can warn of a trajectory's energy whenever the search jumps to an unrelated structure. A real change of electronic state at a given structure shows against its single point, and is then listed as a doubt."}, "known_errors": ["This sort missed our check against the temperatures at which chlorosilanes begin to exchange Cl for F on fluoride powders, which tests only an order. Over 14 cases, the path's highest point over the free reagent in r²SCAN+rVV10 put 16 of 22 like pairs (73%) in the measured order, where the mark was 75% and chance gives 50%. No other reagent or sort of surface was tested. Si(CH₃)₄, which doesn't react, lay above SiCl₄ on 5 of the 5 fluorides that have both values, where the mark was 5 of 6. No single step's measured barrier was found.", "A search with twice the effort and another seed led DFT to a highest saddle or a product over 0.1 eV lower in 8 of 28 repeated cases (by up to 1.19 eV), and to another sort of outcome in 3. On bare oxides alone, it found a lower one in 4 of 7. A finer k-mesh changed 14 cases' energies by 0.003 eV on average (0.4% of their mean size), and by at most 0.01.", "Molecules and crystals passed our check of the changes between like cases, against measured or tabulated enthalpies, which include the vibrations that these energies lack. r²SCAN+rVV10's mean errors, with their shares of the enthalpies' mean size, were 0.17 eV (5%) for 19 sublimations of halides, 0.10 eV (9%) for 13 gaseous dimers and adducts, 0.31 eV (33%) for 9 gas reactions that each exchange two to four F for Cl (half of it from InF₃ alone) and 0.33 eV (35%) for 4 reactions that form gaseous acetylacetonates. In the first two groups its values mostly lie above the enthalpies. On r²SCAN+rVV10's structures the four shares were 4, 8, 50 and 52% in HSE06-D3(BJ); 11, 10, 39 and 46% in rev-vdW-DF2; 43, 42, 41 and 53% in RPBE; 4, 5, 35 and 24% in ωB97M-V.", "Energies are electronic ones, extrapolated to no smearing, with no zero-point, thermal or entropy terms and no spin–orbit coupling. They hold for this slab and coverage, and the slab's size wasn't varied for this case.", "No deeper bound state was searched for in this case."], "reacting_bonds": {"site_and_mechanism": "Si goes to a terminal F of the same Si atom", "bonds_to_form": ["H106–Si82", "Si105–F102"], "bonds_to_break": ["Si105–H106"], "bonds_free_to_break_or_stay": ["F102–Si82"]}, "outcome": "One saddle was found on the path.", "values": [{"quantity": "barrier", "definition": "The energy of the saddle less that of the adsorbed complex. The path itself starts 0.18 eV above the latter, and no barrier between those two was calculated.", "eV": {"r²SCAN+rVV10": 1.75, "CCSD(T) on a cluster": 1.99, "HSE06-D3(BJ)": 1.79, "rev-vdW-DF2": 1.68, "RPBE": 1.79, "ωB97M-V": 1.83}, "agreement": "The slab's 4 methods with dispersion span 0.15 eV, or 9% of r²SCAN+rVV10's value.", "zero_point_term_to_add_eV": {"r²SCAN+rVV10": 0.0}}, {"quantity": "saddle's energy from the gas", "definition": "The energy of the saddle less that of the reactants apart. It's negative where the saddle lies below the gas's level.", "eV": {"r²SCAN+rVV10": 1.37, "CCSD(T) on a cluster": 1.59, "HSE06-D3(BJ)": 1.33, "rev-vdW-DF2": 1.35, "RPBE": 1.98, "ωB97M-V": 1.42}, "agreement": "The slab's 4 methods with dispersion agree on the sign, and span 0.09 eV, or 7% of r²SCAN+rVV10's value. RPBE, without dispersion, has the same sign as r²SCAN+rVV10.", "zero_point_term_to_add_eV": {"r²SCAN+rVV10": 0.03}}, {"quantity": "reverse barrier", "definition": "The energy of the saddle less that of the path's end.", "eV": {"r²SCAN+rVV10": 1.81, "CCSD(T) on a cluster": 2.01, "HSE06-D3(BJ)": 1.8, "rev-vdW-DF2": 1.76, "RPBE": 1.86, "ωB97M-V": 1.89}, "agreement": "The slab's 4 methods with dispersion span 0.13 eV, or 7% of r²SCAN+rVV10's value.", "zero_point_term_to_add_eV": {"r²SCAN+rVV10": 0.0}}, {"quantity": "largest rise", "definition": "Each method's own largest rise from one state to a later one, between the reactants and the products, among the states that it calculated. In r²SCAN+rVV10 it's from the adsorbed complex to the saddle.", "eV": {"r²SCAN+rVV10": 1.75, "CCSD(T) on a cluster": 1.99, "HSE06-D3(BJ)": 1.79, "rev-vdW-DF2": 1.68, "RPBE": 1.98, "ωB97M-V": 1.83}, "agreement": "The slab's 4 methods with dispersion span 0.15 eV, or 9% of r²SCAN+rVV10's value.", "zero_point_term_to_add_eV": {"r²SCAN+rVV10": 0.0}}, {"quantity": "adsorption energy", "definition": "The energy of the adsorbed complex less that of the reactants apart. It's negative where the gas binds, before it reacts. Only places near the reacting sites were searched.", "eV": {"r²SCAN+rVV10": -0.38, "CCSD(T) on a cluster": -0.4, "HSE06-D3(BJ)": -0.46, "rev-vdW-DF2": -0.33, "RPBE": 0.18, "ωB97M-V": -0.41}, "agreement": "The slab's 4 methods with dispersion agree on the sign, and span 0.13 eV, or 34% of r²SCAN+rVV10's value. RPBE, without dispersion, has the opposite sign to r²SCAN+rVV10.", "zero_point_term_to_add_eV": {"r²SCAN+rVV10": 0.02}}, {"quantity": "reaction energy", "definition": "The energy of the products apart less that of the reactants apart. It's negative where the step releases energy. The surface after was relaxed from this path's end, and may not be in its lowest form.", "eV": {"r²SCAN+rVV10": -0.01, "CCSD(T) on a cluster": 0.01, "HSE06-D3(BJ)": -0.01, "rev-vdW-DF2": -0.06, "RPBE": -0.06, "ωB97M-V": -0.03}, "agreement": "The slab's 4 methods with dispersion agree on the sign, and span 0.05 eV.", "zero_point_term_to_add_eV": {"r²SCAN+rVV10": 0.01}}, {"quantity": "reaction energy before anything leaves", "definition": "The energy of the path's end less that of the reactants apart.", "eV": {"r²SCAN+rVV10": -0.44, "CCSD(T) on a cluster": -0.42, "HSE06-D3(BJ)": -0.47, "rev-vdW-DF2": -0.42, "RPBE": 0.12, "ωB97M-V": -0.47}, "agreement": "The slab's 4 methods with dispersion agree on the sign, and span 0.05 eV, or 11% of r²SCAN+rVV10's value. RPBE, without dispersion, has the opposite sign to r²SCAN+rVV10.", "zero_point_term_to_add_eV": {"r²SCAN+rVV10": 0.03}}, {"quantity": "desorption energy of what leaves", "definition": "The energy of the products apart less that of the path's end. It includes the surface's relaxation afterwards, and no barrier to it was searched for.", "eV": {"r²SCAN+rVV10": 0.43, "CCSD(T) on a cluster": 0.43, "HSE06-D3(BJ)": 0.46, "rev-vdW-DF2": 0.36, "RPBE": -0.18, "ωB97M-V": 0.44}, "agreement": "The slab's 4 methods with dispersion agree on the sign, and span 0.10 eV, or 23% of r²SCAN+rVV10's value. RPBE, without dispersion, has the opposite sign to r²SCAN+rVV10.", "zero_point_term_to_add_eV": {"r²SCAN+rVV10": -0.02}}], "rate_constants": {"about": "log₁₀ of rates in s⁻¹ over one saddle at one site, by harmonic transition-state theory. Each takes its method's energies, and r²SCAN+rVV10's quantum vibrations of the atoms that the zero-point terms cover, with those under 50 cm⁻¹ raised to that. The spread is that of the methods with dispersion. It isn't the whole error, since tunnelling, other paths, anharmonic motion and the other atoms' entropy are left out. None is given where a barrier is too low for the theory, or from a molecule that the method binds by under 3kT. They haven't been checked against measurements, and aren't rates of growth or etching.", "tables": [{"of": "From the gas over the saddle. It's for a free site and an ideal gas at 1 Torr, and holds while adsorbed molecules mostly desorb again. None is given where they would mostly fill the site.", "rates": [{"celsius": 150, "log10_per_second": {"r²SCAN+rVV10": -16.9, "CCSD(T) on a cluster": -19.5, "HSE06-D3(BJ)": -16.5, "rev-vdW-DF2": -16.6, "RPBE": -24.2, "ωB97M-V": -17.5}, "spread_in_decades": 3.0}, {"celsius": 250, "log10_per_second": {"r²SCAN+rVV10": -13.6, "CCSD(T) on a cluster": -15.7, "HSE06-D3(BJ)": -13.3, "rev-vdW-DF2": -13.4, "RPBE": -19.5, "ωB97M-V": -14.1}, "spread_in_decades": 2.4}, {"celsius": 350, "log10_per_second": {"r²SCAN+rVV10": -11.3, "CCSD(T) on a cluster": -13.1, "HSE06-D3(BJ)": -11.1, "rev-vdW-DF2": -11.2, "RPBE": -16.3, "ωB97M-V": -11.7}, "spread_in_decades": 2.0}]}, {"of": "From the adsorbed complex over the saddle. The molecule can desorb instead, so this doesn't rank gases by how readily they react.", "rates": [{"celsius": 150, "log10_per_second": {"r²SCAN+rVV10": -9.4, "CCSD(T) on a cluster": -12.3, "HSE06-D3(BJ)": -10.0, "rev-vdW-DF2": -8.6, "RPBE": null, "ωB97M-V": -10.4}, "spread_in_decades": 3.7}, {"celsius": 250, "log10_per_second": {"r²SCAN+rVV10": -5.5, "CCSD(T) on a cluster": -7.8, "HSE06-D3(BJ)": -5.9, "rev-vdW-DF2": -4.8, "RPBE": null, "ωB97M-V": -6.2}, "spread_in_decades": 3.0}, {"celsius": 350, "log10_per_second": {"r²SCAN+rVV10": -2.8, "CCSD(T) on a cluster": -4.7, "HSE06-D3(BJ)": -3.1, "rev-vdW-DF2": -2.2, "RPBE": null, "ωB97M-V": -3.4}, "spread_in_decades": 2.5}]}, {"of": "Backwards from the path's end over the saddle. The molecule can desorb instead, so this doesn't rank gases by how readily they react.", "rates": [{"celsius": 150, "log10_per_second": {"r²SCAN+rVV10": -9.7, "CCSD(T) on a cluster": -12.1, "HSE06-D3(BJ)": -9.7, "rev-vdW-DF2": -9.2, "RPBE": null, "ωB97M-V": -10.7}, "spread_in_decades": 2.9}, {"celsius": 250, "log10_per_second": {"r²SCAN+rVV10": -5.6, "CCSD(T) on a cluster": -7.6, "HSE06-D3(BJ)": -5.6, "rev-vdW-DF2": -5.2, "RPBE": null, "ωB97M-V": -6.4}, "spread_in_decades": 2.4}, {"celsius": 350, "log10_per_second": {"r²SCAN+rVV10": -2.9, "CCSD(T) on a cluster": -4.5, "HSE06-D3(BJ)": -2.9, "rev-vdW-DF2": -2.5, "RPBE": null, "ωB97M-V": -3.5}, "spread_in_decades": 2.0}]}]}, "states": {"about": "All of these are r²SCAN+rVV10's, unless a key names another method. An atom's number is its place in the cell, and a bonded neighbour is any atom within about 1.3 times the sum of the covalent radii, which at a saddle can be a mere contact. Energies count from the surface before the step, with any arriving gas far away. An imaginary wavenumber is from DFT's curvature along a direction that the optimiser's model gave, so its size is a lower limit. Stiff vibrations are the harmonic ones above 1300 cm⁻¹, of the atoms around the reacting bonds alone. A slab's gap and edges are those of the whole thin slab at its k-points, surface states and underside included, so they aren't the material's own. Where a molecule has no bound empty level, its LUMO is a state of its box. The dipole is the whole cell's, and is positive where its positive end is on top.", "in_order": [{"state": "the surface before the step", "is": "a minimum", "lengths_Å": {"F102–Si82": 1.57}, "bonded_neighbours_Å": {"Si82": "F102 1.57, O86 1.61, O80 1.61, O58 1.62", "F102": "Si82 1.57"}, "bader_charges_e": {"Si82": 3.37, "F102": -0.86}, "gap_eV": {"r²SCAN+rVV10": 7.07, "HSE06-D3(BJ)": 8.23}, "band_edges_from_the_vacuum_eV": {"r²SCAN+rVV10": {"highest_filled": -9.39, "lowest_empty": -2.32}, "HSE06-D3(BJ)": {"highest_filled": -10.29, "lowest_empty": -2.06}}, "dipole_e_Å": -1.07}, {"state": "the arriving gas", "is": "a molecule of SiC₂H₇Cl", "lengths_Å": {"Si105–H106": 1.48}, "bonded_neighbours_Å": {"Si105": "H106 1.48, C108 1.86, C112 1.86, Cl107 2.07", "H106": "Si105 1.48"}, "bader_charges_e": {"Si105": 2.92, "H106": -0.7}, "homo_lumo_gap_eV": {"r²SCAN+rVV10": 7.35, "HSE06-D3(BJ)": 7.63}}, {"state": "the adsorbed complex", "is": "a minimum off the path, the lowest that was found with the gas whole, which may lie at another site", "energy_eV": -0.38, "lengths_Å": {"Si105–H106": 1.49, "H110–F104": 2.55, "H106–Si82": 3.15}, "bonded_neighbours_Å": {"Si82": "F102 1.57, O86 1.61, O80 1.61, O58 1.62", "F104": "Si84 1.57", "Si105": "H106 1.49, C108 1.85, C112 1.85, Cl107 2.08", "H106": "Si105 1.49", "H110": "C108 1.09"}, "bader_charges_e": {"Si82": 3.37, "F104": -0.86, "Si105": 2.92, "H106": -0.7, "H110": 0.04, "sum over the atoms from the gas": 0.03}, "gap_eV": {"r²SCAN+rVV10": 5.48, "HSE06-D3(BJ)": 6.37}, "dipole_e_Å": -0.88}, {"state": "the path's start", "is": "a minimum", "energy_eV": -0.2, "lengths_Å": {"H106–Si82": 3.69, "Si105–F102": 3.33, "Si105–H106": 1.48, "F102–Si82": 1.57}}, {"state": "the saddle", "is": "a saddle", "energy_eV": 1.37, "lengths_Å": {"H106–Si82": 1.59, "Si105–F102": 1.89, "Si105–H106": 1.74, "F102–Si82": 1.83}, "angles_deg": {"Si105–H106–Si82": 115, "F102–Si82–H106": 75, "H106–Si105–F102": 70, "Si82–F102–Si105": 98}, "imaginary_wavenumber_per_cm": 113, "bonded_neighbours_Å": {"Si82": "H106 1.59, O86 1.62, O80 1.62, O58 1.67, F102 1.83", "F102": "Si82 1.83, Si105 1.89", "Si105": "H106 1.74, C112 1.84, C108 1.85, F102 1.89, Cl107 2.10", "H106": "Si82 1.59, Si105 1.74"}, "bader_charges_e": {"Si82": 3.3, "F102": -0.9, "Si105": 2.96, "H106": -0.74}, "gap_eV": {"r²SCAN+rVV10": 5.7, "HSE06-D3(BJ)": 6.62}, "dipole_e_Å": -0.57}, {"state": "the path's end", "is": "a minimum", "energy_eV": -0.44, "lengths_Å": {"H106–Si82": 1.46, "Si105–F102": 1.61, "Si105–H106": 4.18, "F102–Si82": 3.25}, "bonded_neighbours_Å": {"Si82": "H106 1.46, O86 1.61, O80 1.62, O58 1.63", "F102": "Si105 1.61", "Si105": "F102 1.61, C112 1.84, C108 1.84, Cl107 2.05", "H106": "Si82 1.46"}, "bader_charges_e": {"Si82": 3.24, "F102": -0.88, "Si105": 3.07, "H106": -0.69}, "gap_eV": {"r²SCAN+rVV10": 5.86, "HSE06-D3(BJ)": 6.78}, "dipole_e_Å": -0.67}, {"state": "the surface after the step", "is": "a minimum", "lengths_Å": {"H106–Si82": 1.46}, "stiff_vibrations_per_cm": [2336], "bonded_neighbours_Å": {"Si82": "H106 1.46, O86 1.62, O80 1.62, O58 1.63", "H106": "Si82 1.46"}, "bader_charges_e": {"Si82": 3.24, "H106": -0.69}, "gap_eV": {"r²SCAN+rVV10": 7.1, "HSE06-D3(BJ)": 8.25}, "band_edges_from_the_vacuum_eV": {"r²SCAN+rVV10": {"highest_filled": -9.21, "lowest_empty": -2.11}, "HSE06-D3(BJ)": {"highest_filled": -10.1, "lowest_empty": -1.85}}, "dipole_e_Å": -0.91}, {"state": "the leaving gas", "is": "a molecule of SiC₂H₆ClF", "lengths_Å": {"Si105–F102": 1.6}, "bonded_neighbours_Å": {"F102": "Si105 1.60", "Si105": "F102 1.60, C112 1.84, C108 1.84, Cl107 2.06"}, "bader_charges_e": {"F102": -0.87, "Si105": 3.08}, "homo_lumo_gap_eV": {"r²SCAN+rVV10": 7.43, "HSE06-D3(BJ)": 7.72}}]}, "structures": {"about": "Positions in Å of the reacting groups and the atoms that hold them, with the vacuum along +z. The minima and saddles are r²SCAN+rVV10's. The slab is periodic in its plane, so two bonded atoms may be printed a cell apart.", "the path's start": "O58 3.68 1.53 11.77; O80 2.22 3.62 12.36; Si82 3.51 2.76 12.80; O86 4.82 3.69 12.84; F102 3.27 2.23 14.26; Si105 4.25 -0.04 16.50; H106 4.79 0.21 15.14; Cl107 4.93 -1.92 17.04; C108 4.92 1.21 17.69; H109 4.57 1.02 18.71; H110 6.01 1.21 17.70; H111 4.59 2.22 17.41; C112 2.39 -0.07 16.49; H113 1.99 0.89 16.16; H114 2.01 -0.85 15.83; H115 2.01 -0.26 17.50", "the saddle": "O58 3.69 1.58 11.79; O80 2.18 3.47 12.39; Si82 3.53 2.77 12.95; O86 4.89 3.63 12.83; F102 3.15 3.59 14.55; Si105 3.71 2.21 15.70; H106 3.70 1.64 14.05; Cl107 4.60 0.32 15.96; C108 5.01 3.32 16.39; H109 5.41 2.90 17.32; H110 5.84 3.40 15.69; H111 4.62 4.32 16.56; C112 2.03 2.02 16.43; H113 1.55 2.99 16.55; H114 1.40 1.41 15.79; H115 2.10 1.52 17.39", "the path's end": "O58 3.65 1.46 11.78; O80 2.22 3.55 12.38; Si82 3.51 2.68 12.85; O86 4.85 3.58 12.82; F102 3.38 5.55 14.38; Si105 3.19 5.99 15.91; H106 3.31 2.18 14.21; Cl107 5.09 6.04 16.69; C108 2.45 7.67 15.95; H109 2.35 8.02 16.98; H110 3.06 8.39 15.40; H111 1.45 7.65 15.50; C112 2.21 4.68 16.75; H113 1.23 4.58 16.27; H114 2.72 3.71 16.70; H115 2.05 4.92 17.80"}, "run_times": ["search for a molecule's low forms with the learned potential OrbMol-v2, 2 runs (11 atoms): 16 to 19 s each on 8 vCPUs (AMD EPYC).", "search for the step's paths with the learned potential PET-MAD and D3(BJ) (115 atoms): 4,406 s on 16 vCPUs (AMD EPYC).", "r²SCAN+rVV10 relaxation, with the learned potential PET-MAD choosing the steps, 7 runs (104 to 115 atoms): 36 to 176 s each on 16 vCPUs (AMD EPYC, Intel Xeon).", "r²SCAN+rVV10 single point, with a search for lower electronic states, 10 runs (104 to 115 atoms): 45 to 148 s each on 16 vCPUs (AMD EPYC, AMD EPYC 9755, Intel Xeon).", "r²SCAN+rVV10 relaxation of a molecule in the DFT code, with the learned potential PET-MAD choosing the steps, 3 runs (11 atoms): 21 to 48 s each on 8 vCPUs (AMD EPYC).", "r²SCAN+rVV10 single point of a molecule in the DFT code, with a search for lower electronic states, 5 runs (11 atoms): 28 to 49 s each on 8 vCPUs (AMD EPYC).", "r²SCAN+rVV10 search for saddles and their ends in the DFT code, with the learned potential PET-MAD choosing the steps (115 atoms): 1,602 s on 16 vCPUs (Intel Xeon).", "rev-vdW-DF2 single point of a molecule in the DFT code, with a search for lower electronic states, 4 runs (11 atoms): 27 to 32 s each on 8 vCPUs (AMD EPYC).", "RPBE single point of a molecule in the DFT code, with a search for lower electronic states, 4 runs (11 atoms): 12 to 18 s each on 8 vCPUs (AMD EPYC).", "HSE06-D3(BJ) single point of a molecule in the DFT code, with a search for lower electronic states, 4 runs (11 atoms): 26 to 37 s each on 8 vCPUs (AMD EPYC).", "ωB97M-V single point of a molecule in the DFT code, with a search for lower electronic states, 2 runs (11 atoms): 90 to 129 s each on 8 vCPUs (AMD EPYC).", "rev-vdW-DF2 single point, with a search for lower electronic states, 3 runs (104 atoms): 32 to 89 s each on 16 vCPUs (AMD EPYC, Intel Xeon).", "RPBE single point, with a search for lower electronic states, 3 runs (104 atoms): 19 to 25 s each on 16 vCPUs (AMD EPYC).", "HSE06-D3(BJ) single point, with a search for lower electronic states (104 atoms): 16 s on one H200.", "ωB97M-V single point, with a search for lower electronic states (104 atoms): 29 s on one H200.", "rev-vdW-DF2 single points on 4 structures in the DFT code, with a search for lower electronic states (115 atoms): 243 s on 16 vCPUs (Intel Xeon).", "RPBE single points on 4 structures in the DFT code, with a search for lower electronic states (115 atoms): 223 s on 16 vCPUs (Intel Xeon).", "HSE06-D3(BJ) single points on 4 structures in the DFT code, with a search for lower electronic states (115 atoms): 2,272 s on 16 vCPUs (Intel Xeon).", "ωB97M-V single points on 4 structures in the DFT code, with a search for lower electronic states (115 atoms): 3,845 s on 16 vCPUs (Intel Xeon).", "r²SCAN+rVV10 force constants by finite differences in the DFT code, 5 runs (104 to 115 atoms): 197 to 1,709 s each on 16 vCPUs (AMD EPYC, Intel Xeon).", "r²SCAN+rVV10 force constants by finite differences in the DFT code, 2 runs (11 atoms): 246 to 461 s each on 8 vCPUs (AMD EPYC).", "search for bound states with the learned potential PET-MAD and D3(BJ) (115 atoms): 492 s on 16 vCPUs (AMD EPYC).", "HSE06-D3(BJ) single point, with a search for lower electronic states, 2 runs (104 atoms): 127 to 262 s each on 16 vCPUs (AMD EPYC, Intel Xeon).", "ωB97M-V single point, with a search for lower electronic states, 2 runs (104 atoms): 360 to 462 s each on 16 vCPUs (AMD EPYC).", "search for low forms with the learned potential PET-MAD and D3(BJ) (104 atoms): 1,115 s on 16 vCPUs (AMD EPYC).", "r²SCAN+rVV10 relaxation of a molecule in the DFT code, with the learned potential OrbMol-v2 choosing the steps, 2 runs (11 atoms): 19 to 21 s each on 16 vCPUs (AMD EPYC).", "a run of the DFT code that needed more memory, 2 runs (11 atoms): 24 to 52 s each on 8 vCPUs (AMD EPYC).", "ωB97M-V single point of a molecule in the DFT code, with a search for lower electronic states (11 atoms): 19 s on one H100.", "ωB97M-V single point of a molecule in the DFT code, with a search for lower electronic states (11 atoms): 19 s on one H200.", "single points of a molecule or a capped cluster in HSE06-D3(BJ), ωB97M-V, r²SCAN+rVV10, in a triple-zeta basis, in the DFT code, 7 runs (8 to 19 atoms): 5 to 18 s each on 8 vCPUs (AMD EPYC, AMD EPYC 9755).", "CCSD(T) of a molecule or a capped cluster in a triple-zeta basis, with MP2 in a quadruple-zeta one, in the DFT code, 4 runs (8 to 11 atoms): 16 to 64 s each on 8 vCPUs (AMD EPYC, AMD EPYC 9755, Intel Xeon).", "CCSD(T) of a molecule or a capped cluster in a triple-zeta basis, with MP2 in a quadruple-zeta one, in the DFT code, 3 runs (19 atoms): 63 to 100 s each on 16 vCPUs (AMD EPYC, AMD EPYC 9755, Intel Xeon)."]}